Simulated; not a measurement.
{"formula": "CaRu2Al10", "space_group": "Cmcm", "property": "orbital make-up of the electronic states", "method": {"name": "r²SCAN, with Löwdin's projections of the states", "program": "our DFT code", "known_error": "In our tests on 61 crystals, our DFT code and VASP agreed within 0.05 eV on a centre and 1 point on a share nine times in ten, but another choice of orbitals often changes a share by 10 to 60% of itself, and typically moves a centre by 0.1 eV, or by 0.3 for an early metal's d and 0.7 for a metal's p."}, "notes": ["Our DFT code projects the states on free atoms' orbitals, made orthogonal by Löwdin's method, and our own script averages over energy, so counts and shares are approximate.", "A shell's centre is the mean energy of the middle 80% of its filled states, over all its element's atoms, and its marks are the means around their 10% and 90% points. Its count includes its share of the bonds, so a formally empty shell has one too.", "Energies are from the Fermi level, and states are counted down to −12 eV, or −17 for Al 3p. A shell may have gaps between its marks, so its centre is a mean and needn't be a level. Weight in a distant band can pull a mark far out, and the centre too.", "Densities of states are of both spins, and are converged to about 5%, except beside narrow peaks and in dips. Those at the Fermi level are averaged over about 0.1 eV, so beside a steep edge they take in its tail.", "The rest of the states lies in shells that aren't named, such as most elements' outer s, or in no orbital, as between the atoms. Most metals' empty p shells aren't projected on, so their neighbours' counts and shares take in part of that weight.", "The empty d shell of Ca is projected on for the shares, and not for the counts.", "The d shell of Ca is wide enough to take in part of the neighbours' states, so its weight at the Fermi level can be too high."], "structure": {"cell": {"a": 9.063, "b": 10.247, "c": 9.089}, "sites": [["Ca", "4c", 0, 0.1244, 0.25], ["Ru", "8d", 0.25, 0.25, 0], ["Al", "8e", 0.2267, 0, 0], ["Al", "8f", 0, 0.1578, 0.5997], ["Al", "8f", 0, 0.3763, 0.0463], ["Al", "8g", 0.151, 0.6291, 0.25], ["Al", "8g", 0.2255, 0.3634, 0.25]], "relaxed_in": "r²SCAN", "starting_structure": "a calculated one from the Alexandria database"}, "values": {"filled_shells": {"Ru 4d": {"electrons_per_atom": 7.7, "centre_eV": -2.62, "lower_mark_eV": -4.9, "upper_mark_eV": -0.9}, "Al 3p": {"electrons_per_atom": 2.2, "centre_eV": -3.81, "lower_mark_eV": -8.0, "upper_mark_eV": -0.8}}, "states_at_the_fermi_level_per_eV_per_atom": 0.31, "mean_states_per_eV_per_atom_in_ranges_from_the_fermi_level": {"−1.5 to 0 eV": 0.46, "−0.3 to 0 eV": 0.36, "0 to 0.3 eV": 0.26, "0 to 1.5 eV": 0.25}, "shares_at_the_fermi_level_percent": {"Al 3p": 54, "Ru 4d": 20, "Ca 3d": 6, "the rest": 19}, "states_at_the_fermi_level_per_eV_per_atom_of_its_element": {"Ca 3d": 0.26, "Ru 4d": 0.41, "Al 3p": 0.22}}, "ground_state": {"method": "r²SCAN", "program": "our DFT code", "energy_above_hull_meV_per_atom": 0, "magnetic_order": "none"}, "notes_on_the_results": {"notes": ["Within 1.5 eV of the Fermi level the density of states, per eV and atom and averaged over about 0.1 eV, is highest (0.65) at −1.20 eV. Within 1.5 eV of the Fermi level it is lowest (0.16) at +0.70 eV."]}, "run_times": {"this_property": ["Our DFT code, r²SCAN single point with density of states, 2 runs (26 atoms, 144 k-points, 800-point k-mesh for the density of states): 39 to 55 s each on 16 vCPUs (AMD EPYC).", "Of these, the runs added for the analysis of the shells (methods run: r²SCAN) used 15 vCPU-minutes.", "Of these, the runs added for the analysis of the Fermi level (methods run: r²SCAN) used 10 vCPU-minutes.", "A calculation may also rest on runs that weren't added for it."]}}